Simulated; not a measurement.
{"subject": "Diffusion of S in place of Co, with one Co vacancy, along the coincidence interface of Si-terminated CoSi2(111) with Si-terminated 3C-SiC(111)", "series": ["Vacancies, alone or with a guest, diffusing along the coincidence interface of Si-terminated CoSi2(111) with Si-terminated 3C-SiC(111), in which the moving element changes", "Diffusion of S in place of Co, with one Co vacancy, along interfaces of CoSi2 (fluorite), in which the liner or cap changes"], "method": "Plane-wave PAW r²SCAN, at a cutoff of 510 eV, with no spin–orbit coupling, zero-point energy, tunnelling or entropy. The periodic cell has 212 sites and one defect, 11.3 Å from its images. Its size is fixed, as are the atoms at its second interface, 12.5 Å away through the CoSi2 and 10.1 Å on the other side. The perfect crystal's cell has 96 sites, and meshes that are about as dense. The perfect crystal's lowest form was also relaxed in r²SCAN in a cell of 324 sites. That changes its lowest energy by -0.11 eV in r²SCAN, and the segregation energies count from there. PBEsol and RPBE take r²SCAN's change. The perfect crystal's barriers are still the smaller cell's. A learned potential proposed the defect's forms and the hops between them, some of several atoms at once, from 4.5 Å into the CoSi2, where heights are negative, to 1.0 Å beyond the interface. The guest wasn't tried on the sites of the SiC or inside that, where it may lie lower. An optimiser of ours then relaxed on r²SCAN's forces the forms that might be lowest, and the forms and saddles of the lowest routes, aiming at 0.03 eV/Å, on 4 k-points and with a Gaussian smearing of 0.25 eV. Those runs had no spin. It passed by those of the host's hops that the potential, corrected by the case's DFT results, put about 0.3 eV or more under their route's top. For some lesser hop it found only a path that stays under the route's top, and no saddle. Hops in which atoms pass from site to site in a ring round the cell, or that take an antisite about half its width from the rest of the defect, were left out. Each relaxed hop was traced from end to end, in steps that move no atom by more than about 1 Å, so a short one may have no points but its ends and its top. No frequencies were calculated. Each energy is a single point on 25 k-points, with a search for lower electronic states, extrapolated from a smearing of 0.15 eV. There the program solves a few k-points and interpolates to the rest, and the search's trials take a coarser mesh. The other methods are such single points on r²SCAN's deciding structures, on 25 k-points, scaled to their own volume of CoSi2: PBEsol (390 eV, lengths × 0.9993) and RPBE (390 eV, lengths × 1.0144). Lengths, charges and moments are r²SCAN's. A route is a chain of hops that carries S on without end, at least partly along the named direction, and its migration barrier is its highest point over that defect's lowest form. A guest and its vacancy or extra atom travel together, within about half the cell's width, so routes on which they part are left out. Of the host's atoms only Co was sent from site to site, so forms and routes with antisites weren't sought, though any that turned up count. They could raise or lower the barrier. Each migration barrier counts from the lowest state in its own cell, so where the interface binds the mover it can have a higher one than the crystal and still carry more.", "known_errors": "In random cases without a gap, a second search, twice as hard and on another potential, changed the easiest direction's value by 0.03 eV on average (2% of the mean value), and by over 0.1 eV in 4 of 32, and the other direction's by 0.02 eV on average (1% of the mean value), and by over 0.1 eV in 3 of 32. In tests, mostly of metals' grain boundaries, a new search in a cell of about twice the area changed the easiest direction's value by 0.15 eV on average (8% of the mean value), and by over 0.1 eV in 7 of 12, and the other direction's by 0.13 eV on average (6% of the mean value), and by over 0.1 eV in 3 of 11. One ordered boundary or interface at 0 K isn't a real one, which is more disordered and has many routes. ", "lab_check": "This sort missed its lab check, of activation energies along wires' interfaces. Differences between liners or caps were off by 0.39 eV, or 128% of their measured size. Real liners and caps are often amorphous, and ours are crystals.", "clean_interface": {"method": "r²SCAN", "surface_cells_of_wire_and_partner": [9, 13], "angle_between_their_shortest_lattice_vectors_deg": 13.9, "wire_strain_percent": 0, "partner_principal_strains_percent": [1.5, 1.5], "wire_thickness_A": 12.5, "partner_thickness_A": 10.2, "wire_atoms_in_a_full_layer": 27, "wire_atoms_added_at_the_interface": 0, "wires_outer_layers": [{"atoms": 27, "spacing_from_the_partners_first_layer_A": 2.81}], "pairs_across_the_interface": {"Co-C": {"shortest_A": 3.48}, "Co-Si": {"shortest_A": 2.53, "within_2.84_A": {"pairs_per_nm2": 5.4, "mean_A": 2.58}}, "Si-C": {"shortest_A": 2.94}, "Si-Si": {"shortest_A": 2.36, "within_2.66_A": {"pairs_per_nm2": 8.2, "mean_A": 2.46}}}, "a_layer_of_the_wire": "It has 3 planes, over which its values are means. The outermost plane is 2.18 Å from the partner's first layer.", "work_of_separation_J_m2": 2.98, "work_of_parting_one_layer_within_the_wire_J_m2": 3.09, "found_by": "learned potentials' searches over translations and the number of the wire's formula units, with the lowest forms relaxed in r²SCAN. The orientation and termination were chosen, and the interface was kept sharp."}, "doubts": ["Some of these results are doubtful; see the notes after them."], "in_the_perfect_crystal": [{"defect": "S in place of Co, with one Co vacancy", "searched": {"PET-MAD": {"starts": 104, "forms": 58, "paths": 226}, "r²SCAN": {"forms": 4, "paths": 3, "further_tops_looked_at": 1}}, "forms": [{"form": "A", "S": {"neighbours_A": {"Si": [2.38, 2.38, 2.48, 2.49, 2.49, 2.49, 2.68, 2.69]}, "next_atom_beyond_those_A": 3.6, "Voronoi_volume_A3": 13.7, "from_the_nearest_Co_site_A": 0.21, "Bader_charge_e": -1.47}, "emptiest_Co_site_before_it_was_emptied": {"neighbours_A": {"Si": [2.3, 2.3, 2.3, 2.3, 2.3, 2.3, 2.3, 2.3]}, "next_atom_beyond_those_A": 3.76, "Voronoi_volume_A3": 10.6}, "nearest_atom_to_that_site_now_A": 1.99, "S_to_that_A": 3.97, "over_the_lowest_form_eV": {"r²SCAN": 0.0}}, {"form": "B", "S": {"neighbours_A": {"Co": [2.28, 2.28], "Si": [2.39, 2.4, 2.64, 2.73]}, "next_atom_beyond_those_A": 2.93, "Voronoi_volume_A3": 15.7, "from_the_nearest_Co_site_A": 1.8, "Bader_charge_e": -0.95}, "antisites": ["S on Si, 2.3 Å from the empty site", "Si on Co, 3.8 Å from the empty site"], "element_of_the_empty_site": "Co", "emptiest_Co_site_before_it_was_emptied": {"neighbours_A": {"Si": [2.3, 2.3, 2.3, 2.3, 2.3, 2.3, 2.3, 2.3]}, "next_atom_beyond_those_A": 3.76, "Voronoi_volume_A3": 10.6}, "nearest_atom_to_that_site_now_A": 0.05, "S_to_that_A": 2.73, "host_atoms_well_off_their_sites": 1, "over_the_lowest_form_eV": {"r²SCAN": 0.58}}, {"form": "C", "S": {"neighbours_A": {"Co": [2.18], "Si": [2.39, 2.43, 2.44, 2.47, 2.49, 2.51, 2.65]}, "next_atom_beyond_those_A": 3.65, "Voronoi_volume_A3": 12.7, "from_the_nearest_Co_site_A": 0.07, "Bader_charge_e": -1.42}, "antisites": ["Co on Si, 2.3 Å from the empty site", "Si on Co, 3.8 Å from the empty site"], "element_of_the_empty_site": "Co", "emptiest_Co_site_before_it_was_emptied": {"neighbours_A": {"Si": [2.3, 2.3, 2.3, 2.3, 2.3, 2.3, 2.3, 2.3]}, "next_atom_beyond_those_A": 3.76, "Voronoi_volume_A3": 10.6}, "nearest_atom_to_that_site_now_A": 0.11, "S_to_that_A": 3.72, "host_atoms_well_off_their_sites": 2, "over_the_lowest_form_eV": {"r²SCAN": 2.02}}], "main_hops": [{"hop": 1, "between_forms": ["C", "A"], "atoms_that_move_A": [["Co", 2.1], ["Si", 1.91]], "Co_at_the_top": {"neighbours_A": {"S": [2.27], "Si": [2.29, 2.3, 2.31, 2.38], "Co": [2.66]}, "next_atom_beyond_those_A": 3.21, "Voronoi_volume_A3": 14.5, "Bader_charge_e": -0.18}, "top_over_its_two_ends_eV": {"r²SCAN": [0.37, 2.39]}, "top_over_the_lowest_form_eV": {"r²SCAN": 2.39}}, {"hop": 2, "between_forms": ["B", "C"], "atoms_that_move_A": [["Co", 2.07], ["S", 1.73]], "S_at_the_top": {"neighbours_A": {"Co": [2.27], "Si": [2.37, 2.37, 2.39, 2.56, 2.62, 2.68, 2.83]}, "next_atom_beyond_those_A": 3.34, "Voronoi_volume_A3": 13.7, "Bader_charge_e": -1.32}, "top_over_its_two_ends_eV": {"r²SCAN": [1.8, 0.37]}, "top_over_the_lowest_form_eV": {"r²SCAN": 2.39}}, {"hop": 3, "between_forms": ["C", "C"], "atoms_that_move_A": [["Si", 1.82], ["Si", 1.82]], "Si_at_the_top": {"neighbours_A": {"Co": [2.21], "Si": [2.33, 2.34, 2.49, 2.5, 2.62, 2.75]}, "next_atom_beyond_those_A": 3.04, "Voronoi_volume_A3": 14.1, "Bader_charge_e": -0.12}, "top_over_its_two_ends_eV": {"r²SCAN": [0.39, 0.39]}, "top_over_the_lowest_form_eV": {"r²SCAN": 2.41}}], "lowest_route_in_any_direction": {"hops_in_a_repeat": 10, "repeat_A": 3.76, "highest_hop": 3, "migration_barrier_eV": {"r²SCAN": 2.41, "PBEsol": 2.35, "RPBE": 2.1}}}], "at_the_interface": [{"defect": "S in place of Co, with one Co vacancy", "searched": {"PET-MAD": {"starts": 360, "forms": 308, "paths": 514}, "r²SCAN": {"forms": 39, "paths": 23, "further_tops_looked_at": 36}}, "forms": [{"form": "A", "S": {"height_A": -0.97, "neighbours_A": {"Co": [2.19, 2.27], "Si": [2.21]}, "next_atom_beyond_those_A": 2.63, "Voronoi_volume_A3": 17.3, "from_the_nearest_Co_site_A": 2.27}, "antisites": ["S on Si, 2.3 Å from the empty site"], "atoms_between_sites": ["Si"], "element_of_the_empty_site": "Co", "emptiest_Co_site_before_it_was_emptied": {"height_A": -1.85, "neighbours_A": {"Si": [2.22, 2.24, 2.27, 2.27, 2.27, 2.29, 2.29]}, "next_atom_beyond_those_A": 3.37, "Voronoi_volume_A3": 11.5}, "nearest_atom_to_that_site_now_A": 1.88, "S_to_that_A": 4.36, "host_atoms_well_off_their_sites": 1, "over_the_lowest_form_eV": {"r²SCAN": 0.0}}, {"form": "B", "S": {"height_A": -0.88, "neighbours_A": {"Si": [2.23, 2.23, 2.24]}, "next_atom_beyond_those_A": 2.92, "Voronoi_volume_A3": 17.0, "from_the_nearest_Co_site_A": 1.87}, "antisites": ["S on Si, 2.2 Å from the empty site"], "atoms_between_sites": ["Si"], "element_of_the_empty_site": "Co", "emptiest_Co_site_before_it_was_emptied": {"height_A": -1.43, "neighbours_A": {"Si": [2.19, 2.25, 2.27, 2.32, 2.37, 2.46, 2.46, 2.64]}, "next_atom_beyond_those_A": 3.51, "Voronoi_volume_A3": 11.7}, "nearest_atom_to_that_site_now_A": 1.69, "S_to_that_A": 2.49, "host_atoms_well_off_their_sites": 1, "over_the_lowest_form_eV": {"r²SCAN": 1.3}}, {"form": "C", "S": {"height_A": -0.77, "neighbours_A": {"Si": [2.19, 2.22, 2.31]}, "next_atom_beyond_those_A": 2.71, "Voronoi_volume_A3": 15.6, "from_the_nearest_Co_site_A": 0.83, "Bader_charge_e": -1.48}, "emptiest_Co_site_before_it_was_emptied": {"height_A": -1.85, "neighbours_A": {"Si": [2.22, 2.24, 2.27, 2.27, 2.27, 2.29, 2.29]}, "next_atom_beyond_those_A": 3.37, "Voronoi_volume_A3": 11.5}, "nearest_atom_to_that_site_now_A": 1.89, "S_to_that_A": 4.15, "host_atoms_well_off_their_sites": 1, "over_the_lowest_form_eV": {"r²SCAN": 2.32}}, {"form": "D", "S": {"height_A": -0.72, "neighbours_A": {"Si": [2.16, 2.18, 2.21]}, "next_atom_beyond_those_A": 2.75, "Voronoi_volume_A3": 15.4, "from_the_nearest_Co_site_A": 1.52}, "emptiest_Co_site_before_it_was_emptied": {"height_A": -1.85, "neighbours_A": {"Si": [2.22, 2.24, 2.27, 2.27, 2.27, 2.29, 2.29]}, "next_atom_beyond_those_A": 3.37, "Voronoi_volume_A3": 11.5}, "nearest_atom_to_that_site_now_A": 1.72, "S_to_that_A": 4.34, "host_atoms_well_off_their_sites": 1, "over_the_lowest_form_eV": {"r²SCAN": 2.61}}, {"form": "E", "S": {"height_A": -0.97, "neighbours_A": {"Si": [2.27, 2.29], "Co": [2.46]}, "next_atom_beyond_those_A": 2.73, "Voronoi_volume_A3": 17.9, "from_the_nearest_Co_site_A": 1.84}, "antisites": ["S on Si, 5.7 Å from the empty site"], "atoms_between_sites": ["Co", "Si"], "element_of_the_empty_site": "Co", "emptiest_Co_site_before_it_was_emptied": {"height_A": -1.43, "neighbours_A": {"Si": [2.19, 2.25, 2.27, 2.32, 2.37, 2.46, 2.46, 2.64]}, "next_atom_beyond_those_A": 3.51, "Voronoi_volume_A3": 11.7}, "nearest_atom_to_that_site_now_A": 1.91, "S_to_that_A": 2.57, "host_atoms_well_off_their_sites": 2, "over_the_lowest_form_eV": {"r²SCAN": 2.79}}], "main_hops": [{"hop": 1, "between_forms": ["D", "C"], "atoms_that_move_A": [["S", 1.84], ["Si", 0.95], ["Si", 0.89]], "S_at_the_top": {"height_A": -0.47, "neighbours_A": {"Si": [2.24, 2.27, 2.4, 2.42, 2.65], "C": [2.71]}, "next_atom_beyond_those_A": 2.86, "Voronoi_volume_A3": 14.3, "Bader_charge_e": -1.44}, "top_over_its_two_ends_eV": {"r²SCAN": [0.63, 0.93]}, "top_over_the_lowest_form_eV": {"r²SCAN": 3.25}}, {"hop": 2, "between_forms": ["B", "E"], "atoms_that_move_A": [["Co", 2.44], ["Si", 0.86]], "Co_at_the_top": {"height_A": -2.84, "neighbours_A": {"Si": [2.08, 2.1, 2.18, 2.22]}, "next_atom_beyond_those_A": 2.56, "Voronoi_volume_A3": 12.8}, "top_over_its_two_ends_eV": {"r²SCAN": [2.37, 0.88]}, "top_over_the_lowest_form_eV": {"r²SCAN": 3.67}}], "lowest_route_along_[-101]": {"highest_hop": 2, "migration_barrier_eV": {"r²SCAN": 3.67, "PBEsol": 3.53, "RPBE": 3.18}}, "lowest_route_along_[1-21]": {"highest_hop": 2, "migration_barrier_eV": {"r²SCAN": 3.67, "PBEsol": 3.53, "RPBE": 3.18}}}], "result": {"in the perfect crystal": {"migration_barrier_eV": {"r²SCAN": 2.41, "PBEsol": 2.35, "RPBE": 2.1}}, "along [-101]": {"migration_barrier_eV": {"r²SCAN": 3.67, "PBEsol": 3.53, "RPBE": 3.18}}, "along [1-21]": {"migration_barrier_eV": {"r²SCAN": 3.67, "PBEsol": 3.53, "RPBE": 3.18}}, "segregation_energy_eV_negative_if_bound": {"r²SCAN": -2.55, "PBEsol": -2.06, "RPBE": -2.28}, "easiest_top_over_the_lowest_state_in_the_perfect_crystal_eV": {"r²SCAN": 1.12, "PBEsol": 1.47, "RPBE": 0.9}, "easiest_direction_less_the_perfect_crystal_eV": {"r²SCAN": 1.25, "PBEsol": 1.18, "RPBE": 1.08}, "agreement": "The methods agree on the sign. In r²SCAN, PBEsol and RPBE the migration barrier is higher along the interface. They span 0.17 eV, or 14% of the largest.", "with_the_segregation_energy_counted": {"about": "That difference plus the segregation energy is the change in the activation energy of the flux that this defect carries, while it's dilute and in equilibrium with the perfect crystal. A strongly bound one soon fills its sites, and then gains less. Another defect may carry more.", "easiest_direction_less_the_perfect_crystal_eV": {"r²SCAN": -1.29, "PBEsol": -0.87, "RPBE": -1.2}, "agreement": "The methods agree on the sign. In r²SCAN, PBEsol and RPBE that flux has a lower activation energy along the interface. They span 0.42 eV, or 33% of the largest."}, "log10_rates": {"about": "The common logarithm of (kT/h) exp(−E/kT), per second, with that migration barrier as E. The prefactor is assumed, and entropies and correlation are left out, so it may be off by a few powers of ten. It's for a defect that is already there.", "at_100_C": {"easiest direction": {"r²SCAN": -36.7, "PBEsol": -34.8, "RPBE": -30.1, "spread": 6.6}, "perfect crystal": {"r²SCAN": -19.7, "PBEsol": -18.8, "RPBE": -15.5, "spread": 4.2}}, "at_400_C": {"easiest direction": {"r²SCAN": -14.3, "PBEsol": -13.3, "RPBE": -10.7, "spread": 3.6}, "perfect crystal": {"r²SCAN": -4.9, "PBEsol": -4.4, "RPBE": -2.6, "spread": 2.3}}}}, "structures": {"of": "S in place of Co, with one Co vacancy, at the interface, relaxed in r²SCAN", "cell_A": [[11.2757, 0.0, 0.0], [-5.6379, 9.765, 0.0], [0.0, 0.0, 22.6216]], "interface_at_z_A": 11.31, "symbols": "Si Si Si Si Si Si Si Si Si Si Si Si Si Si Si Si Si Si Si Si Si Si Si Si Si Si Si Si Si Si Si C C C C C C C C C C C C C Co Co Co Co Co Co Co Co Co Si Si Si Si Si Si Si Si Si Si Si Si Si Si Si Si Si Si Si Si Si Si Si Si Si Si Si Si Si Si Si Si Si Si Si Si Si Si Si Si Si Si Si Si Si Si Si Si Si Si Si Si Si Si Si Si Si Si Si Si Si Si Si Si Si Si Si C C C C C C C C C C C C C Si Si Si Si Si Si Si Si Si Si Si Si Si C C C C C C C C C C C C C Si Si Si Si Si Si Si Si Si Si Si Si Si C C C C C C C C C C C C C Co Co Co Co Co Co Co Co Co Co Co Co Co Co Co Co Co Co Co Co Co Co Co Co Co S", "lowest_form_A": [[0.0, 0.0, 22.28], [-1.45, 3.33, 22.35], [-3.43, 6.1, 22.3], [-2.02, 9.36, 22.35], [2.08, 3.74, 22.3], [0.0, 6.51, 22.53], [1.36, 9.69, 22.3], [5.64, 3.26, 22.18], [3.49, 6.84, 22.35], [9.61, 1.35, 1.14], [7.44, 4.28, 1.16], [5.31, 7.64, 1.14], [2.0, 0.78, 1.14], [0.26, 4.25, 1.18], [-2.08, 7.42, 1.18], [5.62, 1.18, 1.16], [3.86, 4.31, 1.16], [1.83, 7.86, 1.18], [9.04, 2.17, 20.0], [0.0, 0.0, 19.83], [0.77, 2.98, 19.95], [-3.44, 7.62, 19.95], [3.0, 0.85, 20.0], [3.9, 3.78, 19.94], [-1.33, 5.28, 19.96], [-0.4, 8.28, 19.96], [6.06, 1.49, 19.94], [6.96, 4.5, 19.94], [1.74, 5.97, 19.96], [2.68, 8.94, 19.95], [4.88, 6.74, 20.0], [-0.99, 3.49, 20.52], [1.18, 1.27, 20.56], [2.13, 4.2, 20.49], [-2.11, 8.88, 20.52], [4.35, 2.07, 20.63], [5.26, 4.96, 20.63], [0.0, 6.51, 20.6], [0.94, 9.51, 20.49], [7.31, 2.73, 20.63], [-3.06, 5.83, 20.49], [3.12, 7.15, 20.52], [9.59, 0.39, 20.56], [6.15, 8.11, 20.56], [3.52, 9.18, 0.22], [7.62, 2.18, 0.18], [5.58, 5.51, 0.18], [-4.07, 8.22, 0.22], [0.56, 2.13, 0.22], [-1.73, 5.23, 0.85], [-0.24, 8.65, 0.85], [3.72, 2.08, 0.18], [1.98, 5.65, 0.85], [-3.85, 8.56, 2.62], [0.16, 2.15, 2.62], [-1.92, 5.44, 2.99], [0.04, 8.71, 2.99], [3.76, 2.15, 2.58], [1.9, 5.36, 2.99], [3.71, 8.82, 2.62], [7.54, 2.18, 2.59], [5.62, 5.44, 2.58], [0.01, -0.0, 4.14], [9.37, 3.27, 4.27], [7.44, 6.53, 4.24], [3.79, 0.03, 4.3], [1.92, 3.17, 4.24], [0.01, 6.52, 4.32], [7.59, 0.06, 4.22], [5.65, 3.25, 4.3], [3.78, 6.47, 4.29], [-1.88, 7.59, 5.78], [1.89, 1.06, 5.69], [0.04, 4.36, 5.78], [1.89, 7.6, 5.76], [5.64, 1.08, 5.74], [3.77, 4.35, 5.74], [5.62, 7.6, 5.68], [9.42, 1.11, 5.68], [7.53, 4.32, 5.74], [-3.77, 8.63, 7.27], [0.02, 2.18, 7.28], [-1.84, 5.43, 7.34], [0.01, 8.7, 7.35], [3.76, 2.16, 7.18], [1.87, 5.44, 7.34], [3.73, 8.7, 7.28], [7.58, 2.18, 7.15], [5.64, 5.46, 7.16], [0.01, 6.54, 8.87], [-2.02, 9.6, 8.81], [1.96, 3.28, 8.84], [3.73, 6.59, 8.83], [7.5, 0.03, 8.77], [5.63, 3.67, 8.84], [7.5, 6.35, 8.83], [-0.02, -0.01, 8.47], [-1.83, 3.25, 8.8], [-1.94, 7.52, 10.21], [0.03, -0.05, 10.65], [0.13, 4.29, 10.2], [1.84, 7.72, 10.2], [2.27, 1.09, 10.2], [3.76, 4.19, 10.13], [5.45, 7.21, 10.23], [9.24, 1.37, 10.26], [7.5, 4.36, 10.18], [-3.45, 7.59, 12.41], [-1.36, 5.27, 12.26], [-0.4, 8.28, 12.28], [0.78, 3.0, 12.42], [1.75, 5.95, 12.26], [2.68, 8.94, 12.4], [2.98, 0.81, 12.47], [3.9, 3.77, 12.44], [4.85, 6.76, 12.48], [0.0, -0.0, 12.83], [6.06, 1.46, 12.5], [6.96, 4.5, 12.46], [9.09, 2.17, 12.5], [-2.14, 8.82, 13.02], [0.0, 6.5, 12.92], [0.91, 9.49, 13.02], [2.15, 4.22, 13.02], [3.08, 7.2, 13.02], [9.51, 0.45, 13.2], [4.34, 2.01, 13.06], [5.23, 5.0, 13.07], [6.13, 8.0, 13.18], [1.28, 1.31, 13.18], [7.36, 2.72, 13.05], [-3.04, 5.8, 13.02], [-0.94, 3.5, 13.03], [-3.02, 5.77, 14.92], [-0.89, 3.51, 14.92], [0.0, 6.5, 14.85], [1.3, 1.29, 15.03], [2.16, 4.26, 14.92], [3.05, 7.23, 14.92], [-2.15, 8.78, 14.92], [4.33, 2.01, 14.96], [5.22, 5.0, 14.96], [6.11, 7.99, 15.03], [0.88, 9.49, 14.93], [7.37, 2.74, 14.96], [9.51, 0.47, 15.04], [-1.72, 7.02, 15.52], [0.42, 4.76, 15.52], [1.31, 7.74, 15.52], [2.61, 2.53, 15.59], [3.48, 5.5, 15.56], [4.34, 8.47, 15.58], [4.78, 0.25, 15.56], [5.64, 3.25, 15.57], [6.53, 6.24, 15.59], [-3.88, 9.28, 15.57], [7.78, 0.98, 15.6], [8.66, 4.0, 15.55], [-0.46, 1.76, 15.58], [8.68, 3.99, 17.46], [-0.46, 1.76, 17.45], [0.42, 4.76, 17.42], [-3.88, 9.28, 17.45], [2.59, 2.54, 17.47], [3.48, 5.52, 17.46], [-1.72, 7.02, 17.42], [4.76, 0.25, 17.46], [5.64, 3.25, 17.46], [6.55, 6.25, 17.47], [1.31, 7.74, 17.43], [7.79, 0.97, 17.48], [4.35, 8.48, 17.45], [-1.3, 5.27, 18.06], [0.83, 3.01, 18.05], [1.73, 6.0, 18.06], [3.02, 0.8, 18.09], [3.92, 3.77, 18.07], [4.82, 6.75, 18.09], [-0.42, 8.26, 18.06], [6.05, 1.5, 18.07], [6.96, 4.49, 18.07], [-3.44, 7.54, 18.05], [2.62, 8.97, 18.05], [9.08, 2.22, 18.09], [0.0, -0.0, 17.98], [5.52, 7.59, 3.38], [9.46, 1.19, 3.37], [7.46, 4.34, 3.44], [-1.89, 7.63, 3.48], [1.95, 0.98, 3.38], [-0.01, 4.32, 3.47], [1.93, 7.58, 3.46], [5.67, 1.14, 3.44], [3.8, 4.29, 3.45], [-3.77, 6.49, 6.56], [0.01, 0.0, 6.39], [-1.82, 3.27, 6.55], [0.02, 6.54, 6.59], [-1.88, 9.77, 6.6], [1.91, 3.24, 6.57], [3.77, 6.52, 6.59], [1.89, 9.78, 6.51], [5.63, 3.23, 6.64], [-1.77, 5.35, 9.78], [-3.96, 8.45, 9.71], [0.19, 2.08, 9.69], [1.93, 5.54, 9.77], [-0.11, 8.74, 9.82], [3.71, 8.88, 9.75], [7.36, 2.24, 9.33], [5.73, 1.18, 10.34]], "top_of_the_easiest_route_A": [[0.0, 0.0, 22.28], [-1.45, 3.33, 22.35], [-3.43, 6.1, 22.3], [-2.02, 9.36, 22.35], [2.08, 3.74, 22.3], [0.0, 6.51, 22.53], [1.36, 9.69, 22.3], [5.64, 3.26, 22.18], [3.49, 6.84, 22.35], [9.61, 1.35, 1.14], [7.44, 4.28, 1.16], [5.31, 7.64, 1.14], [2.0, 0.78, 1.14], [0.26, 4.25, 1.18], [-2.08, 7.42, 1.18], [5.62, 1.18, 1.16], [3.86, 4.31, 1.16], [1.83, 7.86, 1.18], [9.04, 2.17, 20.0], [0.0, 0.0, 19.83], [0.77, 2.98, 19.95], [-3.44, 7.62, 19.95], [3.0, 0.85, 20.0], [3.9, 3.78, 19.94], [-1.33, 5.28, 19.96], [-0.4, 8.28, 19.96], [6.06, 1.49, 19.94], [6.96, 4.5, 19.94], [1.74, 5.97, 19.96], [2.68, 8.94, 19.95], [4.88, 6.74, 20.0], [-0.99, 3.49, 20.52], [1.18, 1.27, 20.56], [2.13, 4.2, 20.49], [-2.11, 8.88, 20.52], [4.35, 2.07, 20.63], [5.26, 4.96, 20.63], [0.0, 6.51, 20.6], [0.94, 9.51, 20.49], [7.31, 2.73, 20.63], [-3.06, 5.83, 20.49], [3.12, 7.15, 20.52], [9.59, 0.39, 20.56], [6.15, 8.11, 20.56], [3.52, 9.18, 0.22], [7.62, 2.18, 0.18], [5.58, 5.51, 0.18], [-4.07, 8.22, 0.22], [0.56, 2.13, 0.22], [-1.73, 5.23, 0.85], [-0.24, 8.65, 0.85], [3.72, 2.08, 0.18], [1.98, 5.65, 0.85], [-3.88, 8.53, 2.61], [0.12, 2.12, 2.62], [-2.0, 5.41, 2.98], [-0.01, 8.61, 3.0], [3.71, 2.12, 2.59], [1.82, 5.34, 2.98], [3.68, 8.8, 2.62], [7.5, 2.14, 2.6], [5.59, 5.43, 2.59], [-0.06, -0.02, 4.19], [9.31, 3.23, 4.26], [7.38, 6.48, 4.24], [3.7, -0.04, 4.32], [1.84, 3.14, 4.22], [-0.05, 6.47, 4.31], [7.52, 0.01, 4.22], [5.57, 3.17, 4.23], [3.74, 6.44, 4.3], [-1.95, 7.53, 5.8], [1.78, 1.03, 5.71], [-0.06, 4.3, 5.75], [1.85, 7.54, 5.76], [5.53, 0.98, 5.73], [3.66, 4.28, 5.7], [5.55, 7.58, 5.68], [9.32, 1.07, 5.7], [7.47, 4.24, 5.71], [-3.94, 8.59, 7.22], [-0.08, 2.17, 7.26], [-1.87, 5.37, 7.32], [-0.06, 8.61, 7.34], [3.65, 2.1, 7.21], [1.83, 5.41, 7.35], [3.58, 8.66, 7.29], [7.47, 2.12, 7.15], [5.57, 5.18, 6.91], [-0.04, 6.47, 8.86], [-1.91, 9.59, 8.88], [1.83, 3.32, 8.77], [3.57, 6.66, 8.9], [7.33, 0.05, 8.81], [5.35, 3.21, 8.79], [7.82, 6.5, 8.81], [-0.48, 0.14, 8.62], [-1.91, 3.28, 8.83], [-2.12, 7.56, 10.35], [0.64, -0.01, 10.5], [0.07, 4.25, 10.26], [1.71, 7.64, 10.24], [5.62, 1.11, 10.13], [3.73, 4.22, 10.1], [5.3, 7.57, 10.34], [9.14, 1.33, 10.25], [7.35, 4.47, 10.07], [-3.35, 7.57, 12.47], [-1.33, 5.28, 12.29], [-0.33, 8.32, 12.29], [0.81, 3.04, 12.44], [1.77, 5.99, 12.31], [2.74, 8.99, 12.33], [3.07, 0.79, 12.62], [3.92, 3.8, 12.43], [4.88, 6.81, 12.5], [0.06, 0.02, 12.67], [6.09, 1.5, 12.44], [6.98, 4.54, 12.42], [9.12, 2.2, 12.48], [-2.07, 8.83, 13.09], [0.02, 6.52, 12.94], [0.97, 9.53, 13.0], [2.18, 4.26, 13.03], [3.1, 7.24, 13.03], [9.59, 0.48, 13.14], [4.37, 2.05, 13.07], [5.25, 5.03, 13.05], [6.18, 8.04, 13.17], [1.34, 1.33, 13.14], [7.39, 2.76, 13.03], [-3.01, 5.79, 13.06], [-0.9, 3.52, 13.05], [-3.0, 5.77, 14.95], [-0.87, 3.52, 14.94], [0.03, 6.52, 14.86], [1.33, 1.3, 15.02], [2.18, 4.28, 14.93], [3.07, 7.26, 14.92], [-2.1, 8.79, 14.97], [4.37, 2.04, 14.98], [5.24, 5.03, 14.96], [6.14, 8.02, 15.02], [0.92, 9.52, 14.91], [7.4, 2.76, 14.94], [9.56, 0.49, 15.0], [-1.69, 7.03, 15.54], [0.44, 4.78, 15.53], [1.33, 7.76, 15.52], [2.63, 2.55, 15.59], [3.5, 5.52, 15.56], [4.38, 8.5, 15.57], [4.82, 0.28, 15.57], [5.67, 3.28, 15.56], [6.56, 6.26, 15.59], [-3.84, 9.3, 15.58], [7.83, 1.0, 15.57], [8.69, 4.01, 15.57], [-0.43, 1.78, 15.57], [8.69, 4.0, 17.46], [-0.44, 1.77, 17.44], [0.44, 4.77, 17.43], [-3.86, 9.3, 17.45], [2.6, 2.55, 17.47], [3.5, 5.53, 17.46], [-1.7, 7.03, 17.44], [4.78, 0.27, 17.46], [5.66, 3.27, 17.45], [6.56, 6.27, 17.47], [1.32, 7.75, 17.42], [7.81, 0.98, 17.46], [4.36, 8.49, 17.44], [-1.29, 5.27, 18.06], [0.84, 3.02, 18.05], [1.74, 6.01, 18.06], [3.04, 0.81, 18.09], [3.93, 3.78, 18.07], [4.84, 6.76, 18.09], [-0.4, 8.27, 18.06], [6.08, 1.51, 18.07], [6.97, 4.5, 18.07], [-3.42, 7.55, 18.05], [2.63, 8.98, 18.05], [9.09, 2.22, 18.09], [0.02, 0.01, 17.98], [5.48, 7.58, 3.38], [9.41, 1.16, 3.39], [7.39, 4.29, 3.44], [-1.96, 7.59, 3.51], [1.89, 0.95, 3.4], [-0.08, 4.28, 3.45], [1.9, 7.54, 3.46], [5.6, 1.04, 3.41], [3.74, 4.27, 3.42], [-3.84, 6.44, 6.55], [-0.11, -0.04, 6.51], [-1.94, 3.24, 6.55], [-0.03, 6.47, 6.57], [-2.04, 9.69, 6.7], [1.82, 3.22, 6.52], [3.76, 6.49, 6.64], [1.78, 9.72, 6.5], [5.52, 3.1, 6.52], [-1.78, 5.35, 9.82], [-0.02, 2.14, 9.59], [1.89, 5.47, 9.77], [-0.19, 8.62, 9.84], [5.75, 6.55, 8.47], [3.46, 8.87, 9.82], [7.32, 2.33, 9.34], [-3.02, 10.75, 10.46]]}, "notes_on_the_results": {"doubts": ["For S in place of Co, with one Co vacancy, at the interface: its lowest form has an atom on another element's site, and might come apart. Such forms weren't sought systematically, so other cells may have one that was missed. In r²SCAN, at the relaxations' settings, it lies 0.60 eV under the lowest relaxed form with none, from which its barriers would be that much lower. The relaxed hops of its routes don't pass that form, so its barriers assume equilibrium between the forms, and leaving it may take more.", "For S in place of Co, with one Co vacancy, at the interface: its route along [-101] passes a form with an atom on another element's site, and such routes weren't sought systematically.", "For S in place of Co, with one Co vacancy, at the interface: its route along [1-21] passes a form with an atom on another element's site, and such routes weren't sought systematically.", "For S in place of Co, with one Co vacancy, in the perfect crystal: its route in any direction passes a form with an atom on another element's site, and such routes weren't sought systematically.", "At the interface a lone Co vacancy's lowest route passes through antisites in r²SCAN. Those weren't sought systematically beside the guest, so the guest's barrier may be too high, and its values don't compare with that vacancy's."]}, "run_times": ["search for forms and paths on the learned potential PET-MAD (211 atoms): 12,659 s on 16 vCPUs (Intel Xeon).", "r²SCAN relaxations of forms, paths and saddles in the DFT code, 20 runs (211 atoms): 11 to 254 s each on one H100.", "force constants on the learned potential PET-MAD, from which DFT's optimiser starts, 15 runs (211 atoms): 93 to 503 s each on 8 vCPUs (AMD EPYC, Intel Xeon).", "search for forms and paths on the learned potential PET-MAD, 18 runs (95 to 211 atoms): 4 to 4,315 s each on 8 vCPUs (AMD EPYC, Intel Xeon).", "r²SCAN single point, with a search for lower electronic states, in the DFT code, 9 runs (211 to 324 atoms): 41 to 83 s each on one H100.", "PBEsol stresses of the perfect crystal, for its lattice, in the DFT code (3 atoms): 6 s on 16 vCPUs (AMD EPYC).", "PBEsol single point, with a search for lower electronic states, in the DFT code, 2 runs (211 atoms): 21 to 23 s each on one H100.", "RPBE stresses of the perfect crystal, for its lattice, in the DFT code (3 atoms): 6 s on 16 vCPUs (AMD EPYC).", "RPBE single point, with a search for lower electronic states, in the DFT code, 2 runs (211 atoms): 22 to 23 s each on one H100.", "r²SCAN single point, with a search for lower electronic states, in the DFT code (212 atoms): 608 s on 16 vCPUs (AMD EPYC).", "PBEsol single point, with a search for lower electronic states, in the DFT code (212 atoms): 225 s on 16 vCPUs (AMD EPYC).", "RPBE single point, with a search for lower electronic states, in the DFT code (212 atoms): 487 s on 16 vCPUs (Intel Xeon).", "r²SCAN relaxations of forms, paths and saddles in the DFT code, 10 runs (95 atoms): 90 to 1,201 s each on 8 vCPUs (AMD EPYC, Intel Xeon).", "r²SCAN single point, with a search for lower electronic states, in the DFT code, 8 runs (95 to 96 atoms): 340 to 913 s each on 8 vCPUs (AMD EPYC, Intel Xeon).", "PBEsol single point, with a search for lower electronic states, in the DFT code, 4 runs (95 to 96 atoms): 149 to 361 s each on 8 vCPUs (AMD EPYC, Intel Xeon).", "RPBE single point, with a search for lower electronic states, in the DFT code, 4 runs (95 to 96 atoms): 137 to 391 s each on 8 vCPUs (AMD EPYC).", "r²SCAN relaxation (95 atoms): 61 s on 8 vCPUs (AMD EPYC).", "r²SCAN relaxation (323 atoms): 16 s on one H100."]}